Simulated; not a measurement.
{"formula": "LaY3Rh4", "space_group": "R-3m", "property": "Bader charges", "method": {"name": "r²SCAN, with Bader's analysis of the density", "program": "our DFT code", "known_error": "In our tests on over 100 crystals, our DFT code's and VASP's mean charges of an element differed by 0.01 e in the median, and by about 0.3 e at most, in perchlorates, where our DFT code's match a calculation with all the electrons."}, "notes": ["Sites are numbered by element in the order of the structure's list, and are given only where an element's atoms differ by 0.05 e or more.", "A Bader charge is not an oxidation state: in a salt it's usually smaller, and in an alloy it also counts how the atoms share the space.", "Our own script averages the atoms' charges, and gives any maximum of the density on a bond between two like atoms of a non-metal or metalloid to those atoms.", "Electrons between the atoms, as in an electride, count as an atom's unless the density has a maximum there."], "values": {"mean_charges_e": {"La": 1.3, "Y": 1.62, "Rh": -1.54}, "charges_of_unlike_sites_e": {"Rh1": -1.57, "Rh2": -1.5}, "mean_basin_volumes_Å3": {"La": 20.1, "Y": 14.8, "Rh": 25.3}}, "structure": {"cell": {"a": 4.886, "c": 24.044}, "sites": [["La", "3a", 0, 0, 0], ["Y", "3b", 0, 0, 0.5], ["Y", "6c", 0, 0, 0.2473], ["Rh", "6c", 0, 0, 0.1267], ["Rh", "6c", 0, 0, 0.377]], "relaxed_in": "r²SCAN", "starting_structure": "a calculated one from the Alexandria database"}, "ground_state": {"method": "r²SCAN", "program": "our DFT code", "energy_above_hull_meV_per_atom": 60, "magnetic_order": "none"}, "run_times": {"this_property": ["Our DFT code, r²SCAN single point with Bader charges (8 atoms, 500 k-points): 15 s on 4 vCPUs (AMD EPYC)."]}}